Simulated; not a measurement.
{"formula": "ScHf4Rh5", "space_group": "P4/mmm", "property": "orbital make-up of the electronic states", "method": {"name": "r²SCAN, with Löwdin's projections of the states", "program": "our DFT code", "known_error": "In our tests on 61 crystals, our DFT code and VASP agreed within 0.05 eV on a centre and 1 point on a share nine times in ten, but another choice of orbitals often changes a share by 10 to 60% of itself, and typically moves a centre by 0.1 eV, or by 0.3 for an early metal's d and 0.7 for a metal's p."}, "notes": ["Our DFT code projects the states on free atoms' orbitals, made orthogonal by Löwdin's method, and our own script averages over energy, so counts and shares are approximate.", "A shell's centre is the mean energy of the middle 80% of its filled states, over all its element's atoms, and its marks are the means around their 10% and 90% points. Its count includes its share of the bonds, so a formally empty shell has one too.", "Energies are from the Fermi level, and states are counted down to −12 eV, or −17 for Sc 3d and Hf 5d. A shell may have gaps between its marks, so its centre is a mean and needn't be a level. Weight in a distant band can pull a mark far out, and the centre too.", "Densities of states are of both spins, and are converged to about 5%, except beside narrow peaks and in dips. Those at the Fermi level are averaged over about 0.1 eV, so beside a steep edge they take in its tail.", "The rest of the states lies in shells that aren't named, such as most elements' outer s, or in no orbital, as between the atoms. Most metals' empty p shells aren't projected on, so their neighbours' counts and shares take in part of that weight.", "The d shell of Sc is wide enough to take in part of the neighbours' states, so its weight in the filled states and at the Fermi level can be too high.", "These states are calculated without spin–orbit coupling, which would split Hf 5d."], "values": {"filled_shells": {"Sc 3d": {"electrons_per_atom": 1.7, "centre_eV": -2.79, "lower_mark_eV": -4.5, "upper_mark_eV": -0.6}, "Hf 5d": {"electrons_per_atom": 2.8, "centre_eV": -3.35, "lower_mark_eV": -5.1, "upper_mark_eV": -0.7}, "Rh 4d": {"electrons_per_atom": 8.3, "centre_eV": -3.38, "lower_mark_eV": -4.8, "upper_mark_eV": -1.8}}, "states_at_the_fermi_level_per_eV_per_atom": 0.83, "mean_states_per_eV_per_atom_in_ranges_from_the_fermi_level": {"−1.5 to 0 eV": 0.4, "−0.3 to 0 eV": 0.79, "0 to 0.3 eV": 0.87, "0 to 1.5 eV": 1.09}, "shares_at_the_fermi_level_percent": {"Rh 4d": 41, "Hf 5d": 36, "Sc 3d": 7, "the rest": 16}, "states_at_the_fermi_level_per_eV_per_atom_of_its_element": {"Sc 3d": 0.58, "Hf 5d": 0.74, "Rh 4d": 0.69}}, "structure": {"cell": {"a": 3.232, "c": 16.405}, "sites": [["Sc", "1a", 0, 0, 0], ["Hf", "2g", 0, 0, 0.1987], ["Hf", "2g", 0, 0, 0.4], ["Rh", "1d", 0.5, 0.5, 0.5], ["Rh", "2h", 0.5, 0.5, 0.1025], ["Rh", "2h", 0.5, 0.5, 0.2993]], "relaxed_in": "r²SCAN", "starting_structure": "a calculated one from the Alexandria database"}, "ground_state": {"method": "r²SCAN", "program": "our DFT code", "energy_above_hull_meV_per_atom": 49, "magnetic_order": "none"}, "notes_on_the_results": {"notes": ["Within 1.5 eV of the Fermi level the density of states, per eV and atom and averaged over about 0.1 eV, is highest (1.38) at +1.35 eV. Within 1.5 eV of the Fermi level it is lowest (0.21) at −0.95 eV."]}, "run_times": {"this_property": ["Our DFT code, r²SCAN single point with density of states (10 atoms, 363 k-points, 1,600-point k-mesh for the density of states): 24 s on 16 vCPUs (AMD EPYC)."]}}